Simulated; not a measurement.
{"series": "Ta(CH3NCH2)*, on the clean faces of conductors", "what_changes": "the face", "about": "These values are gathered from the members' own records, and the series may have further members that aren't given here. A pair of members is compared in the methods that have both. The methods disagree on it if two put it in opposite orders, each by more than any stated margin, and it's otherwise too close to tell if one is within that margin. Signs are counted likewise. A percentage is null where the mean size is within the margin. Agreement between methods doesn't show that they're right.", "quantities": [{"quantity": "the energy of Ta(solid) + 2 CH4(g) + NH3(g) → Ta(CH3NCH2)* + 3 H2(g), in eV", "methods_and_checks": ["Plane-wave PAW DFT. rev-vdW-DF2 made the structures and vibrations, from starts that learned potentials proposed, and r²SCAN+rVV10, optB88-vdW and RPBE are single points on those structures. optB88-vdW is close kin to rev-vdW-DF2, so their agreement shows little, and RPBE has no dispersion, so it binds large fragments too weakly. A star marks what is adsorbed. Each fragment is alone in its cell on a clean face, where a film that grows is crowded and rough. Energies are electronic, with no zero-point energy unless they say so. Against 9 binding energies of H, O and small molecules on Ru, Rh and Ir, derived from measurements, the mean absolute error was 0.33 eV (29% of the mean size) in rev-vdW-DF2, 0.49 (43%) in r²SCAN+rVV10, 0.33 (29%) in optB88-vdW and 0.29 (25%) in RPBE. In rev-vdW-DF2, all of them were too strong. RPBE's error is mostly that of NH₃ and two alkanes, which it binds too weakly or not at all. In rev-vdW-DF2, 7 differences between them of over 0.2 eV (0.61 on average) were 25% off, and 100% had the right sign. So rev-vdW-DF2 missed our pass mark (0.2 eV and 25%, with differences under 50% off and 85% right in sign). Trends between faces are barely tested. No measured case had a halogen, a precursor or a large ligand, or was on Mo or a compound. In all 26 whole reactions that were checked against tabulated enthalpies (of metal halides, carbonyls and RuO₄), all four methods put the way from the gaseous precursor to the film too far uphill, by a mean 1.6 to 1.9 eV a molecule (47% to 57% of the mean size). Their spread doesn't show this error, and how it's shared among the steps is unknown."], "members": [{"member": "Al₃Ta(110)", "rev-vdW-DF2": 2.63, "r²SCAN+rVV10": 2.99, "optB88-vdW": 2.53, "RPBE": 3.5}, {"member": "TaSi₂(10-12)", "rev-vdW-DF2": 1.34, "r²SCAN+rVV10": 1.48, "optB88-vdW": 1.31, "RPBE": 2.02}, {"member": "ε-TaN(10-11)", "rev-vdW-DF2": 1.14, "r²SCAN+rVV10": 1.34, "optB88-vdW": 1.05, "RPBE": 2.13}], "agreement": {"margin": 0.05, "all methods but RPBE": {"on_each_member's_sign": {"agree": 3, "disagree": 0}, "on_each_pair's_order": {"agree": 3, "disagree": 0}}, "all methods": {"on_each_member's_sign": {"agree": 3, "disagree": 0}, "on_each_pair's_order": {"agree": 2, "disagree": 1}}, "r²SCAN+rVV10 against rev-vdW-DF2": {"on_each_member's_sign": {"agree": 3, "disagree": 0}, "on_each_pair's_order": {"agree": 3, "disagree": 0}, "mean_difference": 0.233, "mean_absolute_difference_as_percent_of_the_mean_size": 13.7, "mean_absolute_difference_in_changes_between_members_as_percent_of_their_mean_size": 14.8}, "optB88-vdW against rev-vdW-DF2": {"on_each_member's_sign": {"agree": 3, "disagree": 0}, "on_each_pair's_order": {"agree": 3, "disagree": 0}, "mean_difference": -0.0733, "mean_absolute_difference_as_percent_of_the_mean_size": 4.3, "mean_absolute_difference_in_changes_between_members_as_percent_of_their_mean_size": 4.7}, "RPBE against rev-vdW-DF2": {"on_each_member's_sign": {"agree": 3, "disagree": 0}, "on_each_pair's_order": {"agree": 2, "disagree": 1}, "mean_difference": 0.847, "mean_absolute_difference_as_percent_of_the_mean_size": 49.7, "mean_absolute_difference_in_changes_between_members_as_percent_of_their_mean_size": 20.8}}}]}